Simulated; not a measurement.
{"step": "Al(CH3)2* + MoCl5* → Al(CH3)2Cl* + MoCl4*", "face": "Mo(110)", "about": "Part of a network of reactions for the thermal atomic layer deposition of Mo on itself. The slab was cut from the crystal at rev-vdW-DF2's lattice (a = 3.149 Å), and is 6.7 Å thick, with its lowest 50% of atoms held. In rev-vdW-DF2's tests of this slab with Cl, CO and an adatom, a finer k-mesh than the energies' moved an energy of adsorption by up to 0.03 eV (1.5%), a wider cell (where the site was the same) by 0.02 eV (0.8%), and more held layers by 0.02 eV (0.9%), where the percentages are of those energies' mean size. ", "method": "Plane-wave PAW DFT in our DFT code. rev-vdW-DF2 made the structures and vibrations, from starts that learned potentials proposed, and r²SCAN+rVV10, optB88-vdW and RPBE are single points on those structures. optB88-vdW is close kin to rev-vdW-DF2, so their agreement shows little, and RPBE has no dispersion, so it binds large fragments too weakly. A star marks what is adsorbed. Each fragment is alone in its cell on a clean face, where a film that grows is crowded and rough. Energies are electronic, with no zero-point energy unless they say so. The slab is Mo64, with its lowest 32 atoms held, in a cell of 1.12 nm² by 25 Å, with a dipole correction. Its k-mesh is 2×2 shifted for structures and 3×3 for energies, which are extrapolated from a Gaussian smearing of 0.2 eV. Each energy had a search for lower electronic states. rev-vdW-DF2's also tested for a magnet, and the other methods have spin only where it found one. Reactants and products are each at their lowest found, and apart, from runs that aren't among those timed here. For a metal complex that any cycle doses, a whole silane, H2, O2, O3 and N2O, that is only among the forms in which it lands from the gas.", "search": "The learned potential PET-MAD began 36 scans and 80 guesses with the bonds half made, and refined the lowest.", "known_errors": ["Against 9 binding energies of H, O and small molecules on Ru, Rh and Ir, derived from measurements, the mean absolute error was 0.33 eV (29% of the mean size) in rev-vdW-DF2, 0.49 (43%) in r²SCAN+rVV10, 0.33 (29%) in optB88-vdW and 0.29 (25%) in RPBE. In rev-vdW-DF2, all of them were too strong. RPBE's error is mostly that of NH₃ and two alkanes, which it binds too weakly or not at all. In rev-vdW-DF2, 7 differences between them of over 0.2 eV (0.61 on average) were 25% off, and 100% had the right sign. So rev-vdW-DF2 missed our pass mark (0.2 eV and 25%, with differences under 50% off and 85% right in sign). Trends between faces are barely tested. No measured case had a halogen, a precursor or a large ligand, or was on Mo or a compound.", "In all 26 whole reactions that were checked against tabulated enthalpies (of metal halides, carbonyls and RuO₄), all four methods put the way from the gaseous precursor to the film too far uphill, by a mean 1.6 to 1.9 eV a molecule (47% to 57% of the mean size). Their spread doesn't show this error, and how it's shared among the steps is unknown.", "A random 162 steps were searched again on PET-MAD alone, about three times as hard and from another seed. In rev-vdW-DF2 its top was over 0.1 eV lower (about 14% of a typical barrier) in 24, and that much higher in 11. Only 10 of the lower ones were converged saddles that lead to the products, and those were at most 0.5 eV lower.", "As a test of the program alone, VASP made r²SCAN+rVV10 single points on the same structures for 1099 steps of smaller fragments without spin. Its barriers differed from our DFT code's by a mean 0.004 eV (0.6% of their mean size), and by at most 0.03."], "outcome": "Its barrier is unknown, which doesn't show that the step is slow. The search with the potential found no path from these reactants to these products.", "reaction_energy_eV": {"rev-vdW-DF2": -0.92, "r²SCAN+rVV10": -0.91, "optB88-vdW": -1.01, "RPBE": -0.82, "range": "0.19 eV, 21% of their mean size (0.10 eV without RPBE)", "signs": "agree"}, "run_times": ["a search for a fragment's poses with the learned potential PET-MAD (73 atoms): 312 s on 16 vCPUs (Intel Xeon).", "a search for a step's saddles with the learned potential PET-MAD (79 atoms): 870 s on 16 vCPUs (Intel Xeon)."]}